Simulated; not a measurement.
{"material": "amorphous SiO₂/largely crystalline HfO₂ with an oxide layer of 75% Ca and 25% Zr", "family": "dipole layers between amorphous silica and largely crystalline hafnia", "design": {"dopant": "Ca", "codopant": "Zr", "share": 25}, "added_cations_1e14_per_cm2": {"Ca": 5.44, "Zr": 1.81}, "method": "Learned potentials made this structure. NEP89 quenched the two films, and PET-MAD relaxed them, and then, with every mass set to 25 u, melted the middle of the stack at 5000 K, held it at 3200 K for 4.5 ps, cooled it to 1400 K in 9 ps and then to 100 K, and relaxed it. r²SCAN at 500 eV (PAW, Γ point, dipole correction) then relaxed it for up to 12 steps, towards 0.12 eV/Å. Atoms tagged 0 stayed where the potentials put them, and those tagged 2 moved as one body. The undoped stacks' and crystalline oxides' values were calculated beforehand in the DFT code, with the same PAW files. A threshold shift is the vacuum step of a blank, which is the same stack with a layer of HfO₂, less this stack's.", "check_against_measurements": "This method missed its check: for six elements, differences between mean shifts were 0.32 V off, where 0.25 was allowed and predicting no change gives 0.44. That supports a large change's direction, and not its size. The other quantities are unchecked. No measured shift was compared for Ca. No measured shift was compared for Zr.", "limits": "There is no silicon channel, gate metal or fixed charge, and the layer was put at the interface by hand. The potentials have no explicit long-range electrostatics. PET-MAD's energies favour large dipoles more than r²SCAN's do, so it probably exaggerates differences between layers. The slab's free faces can set its gap. The melt's height is fixed by an assumed volume for each oxide, which the added thickness mostly repeats.", "note": "This is one small glass. Its step scatters from glass to glass by 0.6 to 1.2 V, depending on the layer, so only the mean of many is a prediction. A state's shares are as the DFT code divides it among the atoms, and another division would give other shares.", "zero_of_the_shifts": "The blank only adds HfO₂ to HfO₂, which should shift nothing, yet its vacuum step lies 0.26 ± 0.05 V from that of the stack with no layer, for an unknown cause. So the zero of these shifts is unsure by about that much, and those from the blank were mostly more negative than the measured ones.", "threshold_shift_of_all_cells_V": {"mean": -0.646, "standard_error": 0.07, "cells": 127, "mean_from_the_stack_with_no_layer": -0.382}, "r2SCAN": {"vacuum_step_hafnia_less_silica_eV": -0.496, "slab_gap_eV": 3.807, "highest_filled_state_shares": {"O": 0.94, "Si": 0.05, "Hf": 0.0, "Ca": 0.01, "Zr": 0.0}, "lowest_empty_state_shares": {"O": 0.66, "Si": 0.29, "Hf": 0.02, "Ca": 0.03, "Zr": 0.01}, "threshold_shift_V": -1.149, "largest_force_left_eV_per_angstrom": 0.114, "dopants": {"Ca": {"effective_coordination_number": 5.28, "oxygen_bond_angstrom": 2.365, "share_of_its_oxygens_on_Si": 0.5, "share_of_its_oxygens_on_Hf": 0.57}, "Zr": {"effective_coordination_number": 5.21, "oxygen_bond_angstrom": 2.077, "share_of_its_oxygens_on_Si": 0.44, "share_of_its_oxygens_on_Hf": 0.44}}, "Si_O_Si_bridges": 39, "oxygens_on_one_Si": 17, "O_O_bonds": 0}, "structure_from_the_learned_potentials": {"cell_angstrom": [10.5, 10.5, 28.0], "elements": "O Si Si O O Si Si O O Si O O Si O O O O O Si O O O O O O O O O Si O O Si O O O Si Si O O O Si O O O Si O O Si O O Si Si Si O Si O O O O Si O O Si Si Si O Si Si O O O O O O Hf O Hf Hf O O O O Hf Hf O Hf O O O O O O Hf Hf O O Hf Hf O O Hf O O Hf Hf O O O O Hf Hf O O Hf O O Hf O O O O O Hf O O Hf O Hf O Hf O O O O Hf O O O Hf O O O O Hf Ca Ca Ca O O O O O O O Ca Zr Ca O O Ca Zr O", "tags": "011101000001011010001111010101010000000011110111101000111001010111011001112211222121221112221211221122122221111211211122121212111222221211221121111111111111111111", "positions_angstrom": [[0.079, 10.281, 7.366], [5.382, 2.259, 13.288], [6.964, 8.736, 12.081], [1.035, 3.699, 9.598], [1.404, 2.57, 7.162], [6.565, 3.476, 8.772], [5.028, 10.358, 6.73], [2.867, 2.865, 5.052], [10.083, 4.404, 7.386], [9.795, 4.608, 5.774], [2.537, 8.238, 8.134], [7.969, 3.232, 9.571], [1.362, 2.436, 5.54], [7.11, 0.855, 9.996], [5.687, 2.598, 11.702], [9.0, 10.304, 5.207], [2.804, 7.375, 12.486], [5.268, 10.115, 8.309], [1.043, 3.939, 7.962], [8.203, 4.44, 5.423], [8.211, 9.359, 8.749], [7.826, 7.712, 14.968], [1.608, 1.984, 11.717], [8.902, 5.557, 13.763], [4.459, 1.349, 6.426], [8.554, 2.173, 11.86], [0.972, 0.906, 5.15], [4.997, 7.337, 10.011], [0.024, 10.211, 5.728], [1.923, 4.565, 12.144], [4.045, 9.175, 6.197], [4.639, 2.193, 10.52], [6.815, 3.069, 7.206], [0.403, 8.743, 5.207], [2.076, 5.134, 7.567], [9.358, 0.05, 8.418], [3.682, 5.298, 7.789], [0.218, 3.483, 5.014], [10.279, 6.094, 5.324], [7.656, 1.917, 5.087], [4.952, 5.806, 10.232], [8.185, 9.749, 12.469], [1.845, 6.492, 14.704], [3.925, 0.766, 10.971], [0.621, 7.326, 5.947], [3.664, 5.33, 9.37], [3.813, 1.774, 13.358], [2.811, 1.029, 12.256], [6.437, 9.1, 10.585], [2.228, 7.192, 5.736], [8.368, 1.839, 10.295], [4.264, 2.882, 5.898], [7.805, 0.562, 5.952], [8.265, 0.832, 7.497], [9.572, 1.885, 15.64], [5.38, 2.413, 9.126], [6.174, 4.932, 9.422], [6.435, 10.212, 5.948], [4.238, 3.925, 7.155], [8.686, 7.16, 13.715], [4.31, 6.599, 7.035], [0.376, 9.179, 9.689], [3.308, 7.849, 6.745], [1.904, 3.439, 10.986], [0.978, 8.438, 8.499], [9.658, 1.108, 9.609], [7.058, 3.302, 5.635], [6.744, 9.95, 9.264], [4.899, 5.38, 11.82], [5.545, 3.432, 5.018], [0.199, 7.421, 7.532], [6.448, 1.174, 13.776], [6.783, 7.209, 18.854], [6.774, 5.197, 16.945], [4.108, 3.755, 21.461], [0.226, 3.758, 22.935], [5.462, 8.788, 18.775], [8.168, 3.872, 17.691], [5.523, 5.51, 20.978], [2.994, 5.505, 21.173], [2.668, 0.254, 22.983], [9.527, 0.282, 19.329], [6.771, 2.004, 22.561], [0.314, 5.392, 18.803], [8.245, 5.506, 21.173], [6.772, 9.004, 22.561], [4.417, 8.493, 17.054], [4.691, 6.403, 14.742], [2.428, 8.906, 15.414], [7.917, 7.254, 22.985], [5.477, 3.758, 22.933], [5.521, 2.008, 20.976], [2.963, 3.833, 17.527], [1.523, 9.003, 22.562], [4.915, 2.976, 17.011], [1.643, 0.095, 19.005], [1.522, 5.504, 22.563], [4.109, 7.256, 21.462], [9.495, 5.424, 17.28], [10.118, 7.956, 13.63], [1.522, 2.004, 22.561], [0.226, 0.258, 22.934], [9.738, 9.109, 17.268], [9.36, 3.755, 21.461], [9.358, 7.257, 21.461], [0.226, 7.26, 22.937], [0.272, 2.009, 20.977], [1.571, 3.744, 19.087], [6.922, 9.433, 17.485], [5.602, 5.624, 18.866], [2.849, 7.114, 16.519], [2.995, 9.004, 21.173], [7.71, 7.274, 12.315], [8.385, 0.904, 13.403], [7.918, 0.254, 22.984], [9.556, 3.734, 19.233], [5.194, 4.649, 15.68], [4.208, 3.758, 19.309], [2.667, 7.252, 22.986], [2.994, 2.007, 21.172], [7.403, 1.885, 17.903], [8.244, 9.006, 21.173], [8.455, 0.13, 17.557], [2.668, 3.754, 22.986], [9.876, 7.202, 19.338], [9.358, 0.256, 21.46], [6.772, 3.945, 19.189], [5.595, 2.242, 18.799], [4.746, 0.311, 19.035], [4.107, 0.256, 21.46], [5.476, 0.259, 22.934], [0.273, 5.51, 20.978], [8.244, 2.006, 21.171], [5.476, 7.258, 22.936], [0.396, 8.974, 18.873], [0.273, 9.008, 20.977], [4.218, 5.651, 17.327], [4.3, 7.222, 19.433], [6.773, 5.504, 22.562], [5.523, 9.008, 20.978], [10.165, 1.567, 17.117], [2.226, 2.016, 17.347], [7.918, 3.754, 22.985], [0.758, 1.862, 18.848], [5.738, 8.474, 15.109], [4.062, 8.834, 11.231], [2.978, 10.387, 17.188], [5.626, 8.86, 12.94], [8.919, 3.344, 15.794], [5.789, 3.675, 13.991], [10.198, 1.692, 14.185], [1.625, 5.43, 17.197], [3.252, 4.227, 15.286], [1.819, 7.97, 17.967], [0.071, 4.992, 15.188], [3.263, 5.624, 13.319], [7.175, 4.802, 12.337], [2.302, 10.085, 12.686], [3.423, 3.206, 10.508], [8.281, 7.339, 17.187], [1.568, 8.387, 13.719], [8.422, 0.686, 15.543]]}, "structure_after_r2SCAN": {"cell_angstrom": [10.5, 10.5, 28.0], "elements": "O Si Si O O Si Si O O Si O O Si O O O O O Si O O O O O O O O O Si O O Si O O O Si Si O O O Si O O O Si O O Si O O Si Si Si O Si O O O O Si O O Si Si Si O Si Si O O O O O O Hf O Hf Hf O O O O Hf Hf O Hf O O O O O O Hf Hf O O Hf Hf O O Hf O O Hf Hf O O O O Hf Hf O O Hf O O Hf O O O O O Hf O O Hf O Hf O Hf O O O O Hf O O O Hf O O O O Hf Ca Ca Ca O O O O O O O Ca Zr Ca O O Ca Zr O", "tags": "011101000001011010001111010101010000000011110111101000111001010111011001112211222121221112221211221122122221111211211122121212111222221211221121111111111111111111", "positions_angstrom": [[0.079, 10.281, 7.366], [5.314, 2.041, 13.17], [6.957, 8.533, 11.958], [0.952, 3.654, 9.57], [1.404, 2.57, 7.162], [6.509, 3.421, 8.762], [5.028, 10.358, 6.73], [2.867, 2.865, 5.052], [10.083, 4.404, 7.386], [9.795, 4.608, 5.774], [2.537, 8.238, 8.134], [7.901, 3.193, 9.593], [1.362, 2.436, 5.54], [7.087, 0.793, 9.992], [5.589, 2.435, 11.596], [9.0, 10.304, 5.207], [2.764, 7.211, 12.398], [5.268, 10.115, 8.309], [1.043, 3.939, 7.962], [8.203, 4.44, 5.423], [8.216, 9.345, 8.706], [7.767, 7.362, 14.79], [1.521, 1.822, 11.612], [8.868, 5.272, 13.51], [4.459, 1.349, 6.426], [8.456, 2.129, 11.857], [0.972, 0.906, 5.15], [4.963, 7.23, 10.039], [0.024, 10.211, 5.728], [1.819, 4.392, 12.091], [4.045, 9.175, 6.197], [4.541, 2.06, 10.41], [6.815, 3.069, 7.206], [0.403, 8.743, 5.207], [2.076, 5.134, 7.567], [9.358, 0.05, 8.418], [3.682, 5.298, 7.789], [0.218, 3.483, 5.014], [10.279, 6.094, 5.324], [7.656, 1.917, 5.087], [4.914, 5.702, 10.253], [8.187, 9.554, 12.313], [1.734, 6.278, 14.557], [3.826, 0.628, 10.843], [0.621, 7.326, 5.947], [3.63, 5.263, 9.368], [3.736, 1.591, 13.237], [2.721, 0.862, 12.142], [6.418, 8.989, 10.494], [2.228, 7.192, 5.736], [8.322, 1.795, 10.288], [4.264, 2.882, 5.898], [7.805, 0.562, 5.952], [8.265, 0.832, 7.497], [9.501, 1.58, 15.471], [5.336, 2.333, 9.052], [6.125, 4.867, 9.406], [6.435, 10.212, 5.948], [4.238, 3.925, 7.155], [8.632, 6.872, 13.518], [4.31, 6.599, 7.035], [0.347, 9.188, 9.672], [3.308, 7.849, 6.745], [1.819, 3.294, 10.924], [0.974, 8.44, 8.498], [9.635, 1.108, 9.612], [7.058, 3.302, 5.635], [6.74, 9.9, 9.236], [4.859, 5.186, 11.795], [5.545, 3.432, 5.018], [0.199, 7.421, 7.532], [6.342, 0.9, 13.606], [6.659, 6.895, 18.671], [6.682, 4.891, 16.775], [3.95, 3.427, 21.249], [0.068, 3.43, 22.724], [5.334, 8.468, 18.586], [8.059, 3.529, 17.488], [5.366, 5.182, 20.766], [2.836, 5.177, 20.961], [2.51, -0.074, 22.772], [9.352, -0.06, 19.122], [6.614, 1.676, 22.35], [0.194, 5.089, 18.591], [8.087, 5.178, 20.962], [6.615, 8.676, 22.35], [4.282, 8.202, 16.88], [4.61, 6.186, 14.648], [2.271, 8.666, 15.311], [7.759, 6.926, 22.774], [5.319, 3.43, 22.722], [5.363, 1.68, 20.764], [2.838, 3.536, 17.346], [1.365, 8.675, 22.351], [4.781, 2.685, 16.8], [1.486, -0.205, 18.788], [1.364, 5.176, 22.352], [3.951, 6.928, 21.251], [9.392, 5.074, 17.065], [10.042, 7.692, 13.43], [1.364, 1.676, 22.35], [0.069, -0.07, 22.723], [9.626, 8.807, 17.041], [9.202, 3.427, 21.25], [9.201, 6.929, 21.25], [0.068, 6.932, 22.726], [0.114, 1.681, 20.766], [1.46, 3.453, 18.907], [6.798, 9.091, 17.262], [5.49, 5.308, 18.684], [2.733, 6.834, 16.369], [2.837, 8.676, 20.962], [7.679, 7.059, 12.121], [8.29, 0.692, 13.265], [7.76, -0.074, 22.772], [9.442, 3.407, 19.021], [5.107, 4.396, 15.526], [4.084, 3.434, 19.104], [2.509, 6.924, 22.774], [2.836, 1.679, 20.961], [7.257, 1.553, 17.679], [8.086, 8.678, 20.962], [8.319, -0.198, 17.346], [2.51, 3.426, 22.775], [9.711, 6.882, 19.107], [9.2, -0.072, 21.248], [6.662, 3.61, 18.987], [5.473, 1.931, 18.588], [4.618, -0.005, 18.816], [3.95, -0.072, 21.249], [5.318, -0.068, 22.722], [0.116, 5.182, 20.767], [8.087, 1.678, 20.96], [5.318, 6.93, 22.725], [0.249, 8.665, 18.672], [0.115, 8.68, 20.766], [4.093, 5.338, 17.156], [4.168, 6.901, 19.218], [6.615, 5.176, 22.351], [5.365, 8.68, 20.767], [10.021, 1.285, 16.968], [2.078, 1.738, 17.134], [7.76, 3.426, 22.774], [0.632, 1.58, 18.67], [5.708, 8.208, 15.013], [4.033, 8.719, 11.234], [2.87, 10.125, 17.014], [5.647, 8.649, 12.859], [8.807, 3.025, 15.562], [5.792, 3.42, 13.884], [10.172, 1.36, 14.043], [1.508, 5.106, 16.977], [3.175, 4.013, 15.014], [1.67, 7.606, 17.838], [0.007, 4.692, 14.968], [3.193, 5.43, 13.239], [7.185, 4.476, 12.145], [2.251, 9.908, 12.574], [3.317, 3.062, 10.38], [8.19, 6.998, 17.03], [1.472, 8.184, 13.586], [8.332, 0.387, 15.35]]}, "run_times": ["melt and quench of 2 cells with the learned potential PET-MAD, 64 runs (162 atoms): 1,955 to 5,903 s each on 4 vCPUs (AMD EPYC, Intel Xeon).", "r²SCAN relaxation, 127 runs (162 atoms): 81 to 926 s each on 16 vCPUs (AMD EPYC, Intel Xeon).", "HSE06 single point, 4 runs (162 atoms): 489 to 983 s each on 16 vCPUs (AMD EPYC, Intel Xeon)."]}